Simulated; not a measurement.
{"formula": "SrTi2Sb2O", "space_group": "P4/mmm", "property": "magnetic ground state among collinear orders", "method": {"name": "r²SCAN", "program": "dft", "known_error": "On metals with no moment on V to Ni or in an f shell in our tests, it told rightly whether a magnet has a net moment or is an antiferromagnet in 4 of 7, gave moments to 7 of 18 that have no magnetic order, and made weak magnets' moments several times too large. Its competing phases and elements may have used one too. Put on one zero, their energies agreed within 0.13 meV per atom in nine of ten, but about one magnetic run in fifty ended in another state."}, "notes": ["The moments are spins alone, and a site's is that within a sphere whose radius is about 0.4 of its atom's shortest bond.", "The values with spin–orbit coupling rest on a further run, with no atom moved and the spins started along c. All the others leave it out.", "r²SCAN can give a metal moments that are too large, or that the real one lacks, and can choose the wrong order."], "caution": "Some of these results are doubtful; see the notes after them.", "values": {"magnetic_order": "antiferromagnetic", "kind_of_order_is_decided_in_this_method": true, "net_moment_μB_per_formula_unit": 0.0, "site_moments_μB": {"Ti": [0.47, -0.47], "Sb": [0.05, -0.05, 0.0]}, "with_spin_orbit": {"sizes_of_spin_moments_μB": {"Ti": 0.47}}, "without_it_on_the_same_k_points": {"sizes_of_spin_moments_μB": {"Ti": 0.47}}, "list_of_orders": [{"order": "the ground state's order (spins opposed in half of the Ti–Ti pairs at 2.88 Å, half at 4.07 Å and all at 7.99 Å)", "energy_meV_per_magnetic_atom": -21}, {"order": "spins opposed in half of the Ti–Ti pairs at 2.88 Å, half at 4.07 Å and none at 7.99 Å", "energy_meV_per_magnetic_atom": -9.0}, {"order": "spins opposed in none of the Ti–Ti pairs at 2.88 Å, none at 4.07 Å and all at 7.99 Å (0.3 μB on Ti)", "energy_meV_per_magnetic_atom": -1.6}, {"order": "parallel spins (0.3 μB on Ti)", "energy_meV_per_magnetic_atom": 0}]}, "structure": {"cell": {"a": 4.089, "c": 7.959}, "sites": [["Sr", "1a", 0, 0, 0], ["Ti", "2e", 0, 0.5, 0.5], ["Sb", "2h", 0.5, 0.5, 0.2455], ["O", "1b", 0, 0, 0.5]], "relaxed_in": "r²SCAN", "starting_structure": "a calculated one, made by putting other elements into a structure from the Materials Project or the Crystallography Open Database and relaxing it with the learned potential PET-OMat"}, "ground_state": {"method": "r²SCAN", "program": "dft", "energy_above_hull_meV_per_atom": 0}, "notes_on_the_results": {"notes": ["By their coarse meshes of k-points, the list's energies can be several meV off.", "Spins are opposed in half of the Ti–Ti pairs at 2.89 Å and in half at 4.09 Å. The pairs that O bridges at over 140° are Ti–O–Ti at 4.09 Å (180°), all opposed.", "This is the lowest state found from nine collinear starts. The list's distances and energies, per Ti, are from rougher runs with fewer k-points, on the structure relaxed from parallel spins. With the two compared states relaxed and with the full k-points, this state lies 26 meV per Ti below parallel spins. The list leaves out the state without moments, which lies at +18.4.", "In its magnetic order, a distortion shifts atoms by up to 0.03 Å, which is averaged out in the structure that is given.", "The ground state's bands, in r²SCAN, touch or overlap only slightly, and that functional can close a real gap.", "Spin–orbit coupling takes the ground state's density of states at the Fermi level from 0.10 to 0.14 per eV per atom."]}}